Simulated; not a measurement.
{"material": "Pt(111) on AlN(11−20) (wurtzite structure)", "family": "metal films on covalent crystals", "design": {"metal": "Pt(111)", "substrate": "AlN(11-20)"}, "interface": "Pt(111) on AlN(11−20) (wurtzite structure)", "metal_structure": "fcc", "model": "A clean film on a clean face, at 0 K. It is strained to a common cell with at least six of its atoms to a layer, and never to a smaller one or a multiple of that, even where the two lattices match, so it usually meets the face at many different sites. The work of adhesion is the work to part them, or twice the metal's surface energy if that is less. The contact angle follows from it by the Young–Dupré equation.", "method": "r²SCAN+rVV10 with PAW at 450 eV, in the DFT code. The learned potential PET-MAD searched for the face's reconstruction and the film's placing, and DFT relaxed the lowest that it found, with the ceramic's lower half held and the film's outer layers rigid. There is no dipole correction. Each material's crystal and surface energy, and an insulator's band edges, were calculated once beforehand, and aren't among this design's timed runs.", "check_against_measurements": {"summary": "This method failed its check. The work of adhesion was compared with published wetting, mostly read at second hand. Nearly all is of liquid drops, whose works were divided by 0.78, the median ratio of the liquids' measured tensions to the calculated surface energies. On 27 pairs, changes were 0.65 J/m² off, where 0.45 was allowed and predicting none gives 0.61, and the values were 0.7 J/m² too high on average, perhaps because the measured faces were oxidised. Changes of metal on one crystal were 0.44 off, against 0.70, and changes of crystal 0.92, against 0.36. The angle was not scored, and the height and the barrier are unchecked. Only six of the listed crystals were compared, and no film of Sb, Bi or a compound.", "properties": {}}, "known_limit": "The work to part is the strained film's, while the metal's surface energy is the unstrained one. The contact angle, the cap on the work of adhesion and any interface energy therefore mix the two, and may be biased where the strain changes the film's area by over 5%, as it does in this cell. The size of that bias wasn't calculated.", "work_of_adhesion_J_per_m2": 2.35, "work_to_part_J_per_m2": 2.35, "work_to_part_before_sides_relax_J_per_m2": 3.63, "work_to_part_by_PET_MAD_J_per_m2": 1.81, "given_back_as_sides_relax_J_per_m2": {"film": 0.71, "ceramic": 0.57}, "contact_angle_degrees": 83, "metal_surface_energy_J_per_m2": 2.1, "ceramic_surface_energy_mean_of_both_faces_J_per_m2": 2.71, "first_layer_above_highest_ceramic_atom_angstrom": 2.01, "first_layer_to_nearest_ceramic_atom": {"Pt–Al": {"least_angstrom": 2.45, "mean_angstrom": 2.66, "film_atoms": 17, "film_atoms_near_the_least": 13, "near_means_within_angstrom": 0.35}, "Pt–N": {"least_angstrom": 2.1, "mean_angstrom": 2.65, "film_atoms": 17, "film_atoms_near_the_least": 8, "near_means_within_angstrom": 0.35}}, "in_the_top_angstrom_of_a_cell_of_the_bare_face": "2 N and 2 Al", "area_angstrom2": 106.9, "film_principal_strains": [0.0039, -0.0613], "angle_as_laid_between_film_shortest_in_plane_bond_and_face_shortest_repeat_degrees": 6.8, "k_mesh": [4, 2, 1], "electron_barrier_with_HSE06_edges_eV": 3.44, "ceramic_HSE06_gap_on_its_mesh_eV": 5.63, "barrier_range_over_the_middle_atoms_eV": 0.13, "barrier_definition": "The bulk's HSE06 conduction edge, lined up on the electrostatic potential at the slab's middle atoms, less the slab's r²SCAN+rVV10 Fermi level. The range is the span of those atoms' line-ups. That span is between single sites of a thin, relaxed slab, and isn't the mean's error. In 173 test designs the innermost atoms alone moved the mean by at most about 0.25 eV.", "bulk_HSE06_and_r2SCAN_edges_seconds_on_16_CPUs": 20, "structure_relaxed_by_PET_MAD": {"cell_angstrom": [[-5.374, 4.973, 0.0], [-10.749, -9.945, 0.0], [0.0, 0.0, 28.078]], "elements": ["Al", "Al", "Al", "Al", "Al", "Al", "Al", "Al", "N", "N", "N", "N", "N", "N", "N", "N", "Al", "Al", "Al", "Al", "N", "N", "N", "N", "Al", "Al", "Al", "Al", "N", "N", "N", "N", "Al", "Al", "Al", "Al", "N", "N", "N", "N", "Al", "Al", "Al", "Al", "N", "N", "N", "N", "Al", "Al", "Al", "Al", "Al", "Al", "Al", "Al", "N", "N", "N", "N", "N", "N", "N", "N", "Al", "Al", "Al", "Al", "Al", "Al", "Al", "Al", "N", "N", "N", "N", "N", "N", "N", "N", "Al", "Al", "Al", "Al", "N", "N", "N", "N", "Al", "Al", "Al", "Al", "N", "N", "N", "N", "Pt", "Pt", "Pt", "Pt", "Pt", "Pt", "Pt", "Pt", "Pt", "Pt", "Pt", "Pt", "Pt", "Pt", "Pt", "Pt", "Pt", "Pt", "Pt", "Pt", "Pt", "Pt", "Pt", "Pt", "Pt", "Pt", "Pt", "Pt", "Pt", "Pt", "Pt", "Pt", "Pt", "Pt", "Pt", "Pt", "Pt", "Pt", "Pt", "Pt", "Pt", "Pt", "Pt", "Pt", "Pt", "Pt", "Pt", "Pt", "Pt", "Pt", "Pt", "Pt", "Pt", "Pt", "Pt", "Pt", "Pt", "Pt", "Pt", "Pt", "Pt", "Pt", "Pt", "Pt", "Pt", "Pt", "Pt", "Pt"], "positions_angstrom": [[-6.111, -5.057, 5.665], [-11.485, -5.057, 5.665], [-0.736, -0.084, 5.665], [-6.111, -0.084, 5.665], [-10.015, -2.571, 5.665], [-10.015, -7.544, 5.665], [-4.64, 2.401, 5.665], [-4.64, -2.571, 5.665], [-6.269, -1.848, 5.5], [-11.644, -1.848, 5.5], [-11.644, -6.821, 5.5], [-6.269, 3.124, 5.5], [-9.856, -4.335, 5.5], [-15.23, -4.335, 5.5], [-4.481, 0.638, 5.5], [-9.856, 0.638, 5.5], [-8.949, -4.956, 6.987], [-14.324, -4.956, 6.987], [-3.575, 0.017, 6.987], [-8.949, 0.017, 6.987], [-8.956, -1.881, 7.018], [-8.956, -6.853, 7.018], [-3.582, 3.092, 7.018], [-3.582, -1.881, 7.018], [-7.175, -2.469, 6.987], [-12.549, -2.469, 6.987], [-12.549, -7.442, 6.987], [-7.175, 2.504, 6.987], [-7.168, -4.367, 7.019], [-12.542, -4.367, 7.019], [-1.794, 0.606, 7.019], [-7.168, 0.606, 7.019], [-6.27, -4.969, 8.59], [-11.645, -4.969, 8.59], [-0.896, 0.004, 8.59], [-6.27, 0.004, 8.59], [-6.27, -1.894, 8.59], [-11.645, -1.894, 8.59], [-11.645, -6.867, 8.59], [-6.27, 3.078, 8.59], [-9.853, -2.483, 8.59], [-9.853, -7.456, 8.59], [-4.479, 2.49, 8.59], [-4.479, -2.483, 8.59], [-9.853, -4.38, 8.59], [-15.228, -4.38, 8.59], [-4.479, 0.592, 8.59], [-9.853, 0.592, 8.59], [-8.946, -4.977, 10.132], [-14.32, -4.975, 10.128], [-3.588, 0.01, 10.155], [-8.953, 0.005, 10.144], [-7.164, -2.471, 10.142], [-12.545, -2.49, 10.134], [-12.549, -7.458, 10.141], [-7.182, 2.49, 10.126], [-8.958, -1.897, 10.139], [-8.959, -6.868, 10.142], [-3.586, 3.077, 10.137], [-3.596, -1.89, 10.146], [-7.161, -4.374, 10.141], [-12.53, -4.387, 10.139], [-1.798, 0.599, 10.128], [-7.16, 0.594, 10.157], [-6.246, -4.983, 11.682], [-11.615, -5.006, 11.675], [-0.867, 0.024, 11.661], [-6.254, 0.038, 11.747], [-9.867, -2.53, 11.669], [-9.874, -7.476, 11.692], [-4.514, 2.497, 11.686], [-4.506, -2.484, 11.697], [-6.27, -1.848, 11.702], [-11.62, -1.89, 11.672], [-11.658, -6.878, 11.715], [-6.282, 3.119, 11.65], [-9.842, -4.418, 11.704], [-15.213, -4.372, 11.665], [-4.466, 0.615, 11.736], [-9.867, 0.602, 11.696], [-8.927, -5.019, 13.227], [-14.348, -4.92, 13.239], [-3.578, 0.036, 13.315], [-8.981, -0.008, 13.227], [-8.963, -1.891, 13.155], [-8.896, -6.909, 13.181], [-3.618, 3.13, 13.196], [-3.601, -1.84, 13.194], [-7.192, -2.45, 13.19], [-12.497, -2.486, 13.196], [-12.565, -7.415, 13.293], [-7.179, 2.584, 13.188], [-7.207, -4.322, 13.127], [-12.537, -4.364, 13.144], [-1.78, 0.641, 13.176], [-7.28, 0.715, 13.173], [-15.811, -7.159, 14.775], [-18.894, -3.301, 15.81], [-16.493, -4.527, 14.774], [-17.955, -8.777, 15.308], [-20.952, -4.863, 15.484], [-18.395, -6.071, 15.711], [-20.4, -10.071, 15.592], [-17.796, -11.392, 15.571], [-20.573, -7.478, 15.045], [-22.694, -11.601, 15.523], [-20.167, -12.643, 15.068], [-22.838, -9.023, 15.169], [-25.128, -12.858, 15.141], [-22.384, -14.186, 15.062], [-25.23, -10.263, 15.676], [-24.598, -15.51, 15.744], [-27.51, -11.794, 15.44], [-17.121, -5.575, 17.959], [-14.684, -6.723, 17.997], [-17.455, -2.938, 18.001], [-19.387, -7.065, 17.958], [-16.868, -8.199, 17.737], [-19.705, -4.422, 18.043], [-21.6, -8.46, 17.541], [-19.026, -9.675, 17.919], [-21.911, -5.882, 17.98], [-23.763, -9.944, 17.939], [-21.285, -11.106, 18.014], [-24.161, -7.351, 17.933], [-26.03, -11.369, 18.012], [-23.533, -12.59, 17.931], [-21.036, -13.674, 17.496], [-25.748, -13.984, 17.618], [-23.156, -15.193, 17.973], [-18.193, -4.188, 20.312], [-15.664, -5.358, 20.312], [-13.134, -6.528, 20.312], [-20.406, -5.65, 20.312], [-17.876, -6.82, 20.312], [-15.347, -7.99, 20.312], [-22.619, -7.113, 20.312], [-20.09, -8.283, 20.312], [-17.56, -9.453, 20.312], [-24.832, -8.575, 20.312], [-22.302, -9.745, 20.312], [-19.773, -10.915, 20.312], [-27.045, -10.038, 20.312], [-24.516, -11.208, 20.312], [-21.986, -12.378, 20.312], [-26.728, -12.67, 20.312], [-24.199, -13.84, 20.312], [-16.296, -6.723, 22.578], [-19.141, -2.92, 22.578], [-16.612, -4.09, 22.578], [-18.509, -8.185, 22.578], [-21.354, -4.383, 22.578], [-18.825, -5.553, 22.578], [-20.722, -9.648, 22.578], [-18.193, -10.818, 22.578], [-21.038, -7.015, 22.578], [-22.935, -11.11, 22.578], [-20.406, -12.28, 22.578], [-23.251, -8.478, 22.578], [-25.148, -12.573, 22.578], [-22.619, -13.743, 22.578], [-25.464, -9.94, 22.578], [-24.832, -15.206, 22.578], [-27.677, -11.403, 22.578]]}, "structure_relaxed_by_DFT": {"cell_angstrom": [[-5.374, 4.973, 0.0], [-10.749, -9.945, 0.0], [0.0, 0.0, 28.078]], "elements": ["Al", "Al", "Al", "Al", "Al", "Al", "Al", "Al", "N", "N", "N", "N", "N", "N", "N", "N", "Al", "Al", "Al", "Al", "N", "N", "N", "N", "Al", "Al", "Al", "Al", "N", "N", "N", "N", "Al", "Al", "Al", "Al", "N", "N", "N", "N", "Al", "Al", "Al", "Al", "N", "N", "N", "N", "Al", "Al", "Al", "Al", "Al", "Al", "Al", "Al", "N", "N", "N", "N", "N", "N", "N", "N", "Al", "Al", "Al", "Al", "Al", "Al", "Al", "Al", "N", "N", "N", "N", "N", "N", "N", "N", "Al", "Al", "Al", "Al", "N", "N", "N", "N", "Al", "Al", "Al", "Al", "N", "N", "N", "N", "Pt", "Pt", "Pt", "Pt", "Pt", "Pt", "Pt", "Pt", "Pt", "Pt", "Pt", "Pt", "Pt", "Pt", "Pt", "Pt", "Pt", "Pt", "Pt", "Pt", "Pt", "Pt", "Pt", "Pt", "Pt", "Pt", "Pt", "Pt", "Pt", "Pt", "Pt", "Pt", "Pt", "Pt", "Pt", "Pt", "Pt", "Pt", "Pt", "Pt", "Pt", "Pt", "Pt", "Pt", "Pt", "Pt", "Pt", "Pt", "Pt", "Pt", "Pt", "Pt", "Pt", "Pt", "Pt", "Pt", "Pt", "Pt", "Pt", "Pt", "Pt", "Pt", "Pt", "Pt", "Pt", "Pt", "Pt", "Pt"], "positions_angstrom": [[-6.111, -5.057, 5.665], [-11.485, -5.057, 5.665], [-0.736, -0.084, 5.665], [-6.111, -0.084, 5.665], [-10.015, -2.571, 5.665], [-10.015, -7.544, 5.665], [-4.64, 2.401, 5.665], [-4.64, -2.571, 5.665], [-6.269, -1.848, 5.5], [-11.644, -1.848, 5.5], [-11.644, -6.821, 5.5], [-6.269, 3.124, 5.5], [-9.856, -4.335, 5.5], [-15.23, -4.335, 5.5], [-4.481, 0.638, 5.5], [-9.856, 0.638, 5.5], [-8.949, -4.956, 6.987], [-14.324, -4.956, 6.987], [-3.575, 0.017, 6.987], [-8.949, 0.017, 6.987], [-8.956, -1.881, 7.018], [-8.956, -6.853, 7.018], [-3.582, 3.092, 7.018], [-3.582, -1.881, 7.018], [-7.175, -2.469, 6.987], [-12.549, -2.469, 6.987], [-12.549, -7.442, 6.987], [-7.175, 2.504, 6.987], [-7.168, -4.367, 7.019], [-12.542, -4.367, 7.019], [-1.794, 0.606, 7.019], [-7.168, 0.606, 7.019], [-6.27, -4.969, 8.59], [-11.645, -4.969, 8.59], [-0.896, 0.004, 8.59], [-6.27, 0.004, 8.59], [-6.27, -1.894, 8.59], [-11.645, -1.894, 8.59], [-11.645, -6.867, 8.59], [-6.27, 3.078, 8.59], [-9.853, -2.483, 8.59], [-9.853, -7.456, 8.59], [-4.479, 2.49, 8.59], [-4.479, -2.483, 8.59], [-9.853, -4.38, 8.59], [-15.228, -4.38, 8.59], [-4.479, 0.592, 8.59], [-9.853, 0.592, 8.59], [-8.947, -4.975, 10.13], [-14.323, -4.97, 10.128], [-3.588, 0.014, 10.154], [-8.951, 0.008, 10.142], [-7.162, -2.469, 10.139], [-12.546, -2.488, 10.13], [-12.549, -7.455, 10.138], [-7.179, 2.494, 10.124], [-8.954, -1.893, 10.132], [-8.96, -6.866, 10.138], [-3.585, 3.081, 10.136], [-3.592, -1.885, 10.139], [-7.163, -4.37, 10.135], [-12.534, -4.383, 10.132], [-1.798, 0.602, 10.129], [-7.157, 0.598, 10.153], [-6.249, -4.971, 11.677], [-11.621, -4.999, 11.668], [-0.868, 0.027, 11.662], [-6.25, 0.045, 11.743], [-9.864, -2.522, 11.659], [-9.875, -7.47, 11.69], [-4.508, 2.506, 11.686], [-4.496, -2.476, 11.69], [-6.257, -1.84, 11.688], [-11.615, -1.879, 11.658], [-11.66, -6.872, 11.708], [-6.276, 3.125, 11.644], [-9.85, -4.408, 11.691], [-15.218, -4.367, 11.663], [-4.46, 0.625, 11.735], [-9.868, 0.611, 11.686], [-8.943, -4.998, 13.23], [-14.354, -4.906, 13.247], [-3.573, 0.043, 13.317], [-8.98, -0.001, 13.217], [-8.945, -1.874, 13.12], [-8.892, -6.884, 13.158], [-3.614, 3.147, 13.189], [-3.583, -1.827, 13.176], [-7.176, -2.432, 13.183], [-12.497, -2.461, 13.18], [-12.564, -7.403, 13.288], [-7.163, 2.588, 13.189], [-7.221, -4.302, 13.105], [-12.548, -4.336, 13.117], [-1.77, 0.65, 13.179], [-7.285, 0.726, 13.149], [-15.817, -7.124, 14.786], [-18.89, -3.276, 15.796], [-16.509, -4.506, 14.802], [-17.962, -8.778, 15.28], [-20.942, -4.85, 15.468], [-18.408, -6.066, 15.716], [-20.39, -10.064, 15.576], [-17.784, -11.388, 15.558], [-20.581, -7.468, 14.988], [-22.678, -11.6, 15.504], [-20.141, -12.626, 15.011], [-22.839, -9.024, 15.136], [-25.12, -12.839, 15.086], [-22.351, -14.176, 14.992], [-25.19, -10.25, 15.688], [-24.551, -15.505, 15.739], [-27.501, -11.772, 15.409], [-17.132, -5.534, 17.938], [-14.694, -6.68, 17.973], [-17.476, -2.896, 17.975], [-19.406, -7.038, 17.945], [-16.865, -8.153, 17.663], [-19.721, -4.395, 18.0], [-21.606, -8.406, 17.438], [-19.027, -9.647, 17.887], [-21.931, -5.847, 17.952], [-23.752, -9.906, 17.925], [-21.307, -11.068, 17.97], [-24.195, -7.331, 17.906], [-26.051, -11.328, 17.97], [-23.57, -12.559, 17.908], [-21.075, -13.618, 17.386], [-25.792, -13.931, 17.485], [-23.155, -15.153, 17.958], [-18.199, -4.216, 20.254], [-15.67, -5.386, 20.254], [-13.14, -6.556, 20.254], [-20.412, -5.679, 20.254], [-17.882, -6.849, 20.254], [-15.353, -8.019, 20.254], [-22.625, -7.142, 20.254], [-20.096, -8.312, 20.254], [-17.566, -9.482, 20.254], [-24.838, -8.604, 20.254], [-22.308, -9.774, 20.254], [-19.779, -10.944, 20.254], [-27.051, -10.067, 20.254], [-24.522, -11.237, 20.254], [-21.992, -12.407, 20.254], [-26.734, -12.699, 20.254], [-24.205, -13.869, 20.254], [-16.302, -6.752, 22.52], [-19.147, -2.949, 22.52], [-16.618, -4.119, 22.52], [-18.515, -8.214, 22.52], [-21.36, -4.411, 22.52], [-18.831, -5.581, 22.52], [-20.728, -9.677, 22.52], [-18.199, -10.847, 22.52], [-21.044, -7.044, 22.52], [-22.941, -11.139, 22.52], [-20.412, -12.309, 22.52], [-23.257, -8.506, 22.52], [-25.154, -12.602, 22.52], [-22.625, -13.772, 22.52], [-25.47, -9.969, 22.52], [-24.838, -15.234, 22.52], [-27.683, -11.432, 22.52]]}, "run_times": ["search of a film's placings with PET-MAD (164 atoms): 120 s on 16 vCPUs (AMD EPYC).", "r²SCAN+rVV10 relaxation of a slab, 5 runs (68 to 164 atoms): 75 to 1,357 s each on 16 vCPUs (Intel Xeon).", "r²SCAN+rVV10 levels of a slab (164 atoms): 341 s on 16 vCPUs (Intel Xeon)."]}